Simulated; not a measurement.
{"formula": "Sr5Ge2N6", "space_group": "C2/c", "property": "point defect", "of": {"defect": "interstitial Sr"}, "method": {"name": "r²SCAN supercell at one k-point, searched from several starting structures in PBEsol, relaxed in VASP, given its energies by single points in our DFT code, corrected for its size, and set against HSE06's band edges", "program": "VASP 6.6.1 for the supercells' structures, with our DFT code for their energies, our DFT code for the band edges and the permittivity, and pydefect 0.10.1 for the correction", "known_error": "This sort of defect wasn't checked systematically, but donors' levels deeper than 0.1 eV were 0.4 eV from measured ones on average, and anion vacancies' 0.6 eV; formation energies were 0.5 eV off for Schottky and Frenkel pairs, nearly all in halides, and a like calculation of neutral oxygen vacancies was 0.8 eV off. All those tests but the oxygen vacancies' had VASP's energies for the supercells, and not our DFT code's. The cells weren't relaxed again in our DFT code, which would usually change the energies only slightly."}, "notes": ["Charges from +2 to 0 were calculated, in a supercell of 78 atoms whose images lie 10.4 Å apart. There, at one mean-value k-point, away from Γ, VASP relaxed seven defect structures with PBEsol, and then, with r²SCAN, the best at each charge that the defect held. A relaxation stops, often at its first step in the second functional, once it is predicted to gain under 4 meV more in the first or 8 meV in the second, and that gain is counted. One that runs out of steps may have up to 50 meV left. The size correction (after Kumagai and Oba) uses a static permittivity of 17 to 37 by axis.", "Only its likeliest places were calculated, so a lower one may have been missed. Only the nearest neighbours are listed, so longer bonds may be left out. HSE06 often makes so wide a gap too narrow, by a few tenths of an eV or, in the widest, by over 2 eV, so levels may lie further from one edge or both than is given, and one just inside the true gap may be missed. The edges' error also passes into the formation energies of charged states, and of those with a shallow or localised carrier.", "The remaining notes are on the crystal's structure and ground state.", "The gap in r²SCAN is typically 20 to 30% too narrow, by our tests."], "caution": "Some of these results are doubtful; see the notes after them.", "structure": {"cell": {"a": 10.381, "b": 6.556, "c": 13.561, "beta": 100.17}, "sites": [["Sr", "4e", 0, 0.1215, 0.25], ["Sr", "8f", 0.0581, 0.2344, 0.9968], ["Sr", "8f", 0.1553, 0.4122, 0.7155], ["Ge", "8f", 0.223, 0.3746, 0.4239], ["N", "8f", 0.0564, 0.4613, 0.373], ["N", "8f", 0.1484, 0.0435, 0.6483], ["N", "8f", 0.2169, 0.0744, 0.4364]], "relaxed_in": "r²SCAN", "starting_structure": "a calculated one from the Materials Project"}, "values": {"host_band_gap_eV": 2.51, "stable_charges": [2, 1, 0], "further_charges_may_be_stable": true, "transition_levels": [{"charges": "+2/+1", "above_valence_band_eV": 2.48, "below_conduction_band_eV": 0.03, "kind": "shallow donor"}, {"charges": "+1/0", "above_valence_band_eV": 2.5, "below_conduction_band_eV": 0.01, "kind": "shallow donor"}], "formation_energy_with_fermi_level_at_valence_band_top_eV": {"+2": null, "+1": null, "0": 4.03}, "formation_energy_with_fermi_level_in_mid_gap_eV": null, "growth_for_these_energies": {"chemical_potentials_from_elements_at_0_K_eV": {"Sr": -0.76}, "in_equilibrium_with": ["solid Sr₂GeN₂ from the Materials Project", "solid Sr₃GeN₃ from OQMD"]}}, "ground_state": {"method": "r²SCAN", "program": "our DFT code", "energy_above_hull_meV_per_atom": 0, "magnetic_order": "none"}, "notes_on_the_results": {"notes": ["Aligned by the mean electrostatic potential, HSE06's valence-band top lies 0.54 eV below r²SCAN's, and its conduction-band bottom 0.09 eV above r²SCAN's, whose gap is 1.87 eV with the supercell's settings. Unless it is said below, a deep level stays put while those edges move, so its depth changes by that edge's shift.", "The formation energies and levels are from single points in our DFT code with r²SCAN, at the same k-point, on the structures that VASP relaxed: the perfect cell's and the defect's at a charge of +2. The elements' energies are our DFT code's too, as the chemical potentials are. The structures, the spins, the orbitals that decide which states count and the band masses are VASP's. So are r²SCAN's own gap and band edges above.", "The level (+2/+1) is shallow: no deeper state of its electron was found by a search that began in PBEsol, and a hydrogen-like model with a calculated band mass of 0.31 free-electron masses binds it by roughly 0.031 eV. The level (+1/0) is shallow: no deeper state of its electron was found by a search that began in PBEsol, and a hydrogen-like model with a calculated band mass of 0.31 free-electron masses binds it by under 0.01 eV.", "At a charge of +2, it has 4 N at 2.47 to 2.68 Å, and one Sr atom has moved 1.1 Å away from it.", "By these energies the crystal can't form from N₂ at 1000 K and 1 bar (−1.03 eV for N), so the growth that needs the least of that gas is taken, whether or not it is the best. From its element at 0 K, whatever else that would form, it costs 0.76 eV less.", "No run was made at a negative charge, since the search stops where PBEsol shows no level of the defect's own for more electrons, so such a state isn't ruled out.", "With the Fermi level near enough to the valence-band top its energy is below zero, so it would form until it had pushed the Fermi level back.", "At some charges this Sr may be lower in a void between cations, since the search didn't start it in every void. So the values that this is likeliest to change aren't given, and the others are for the structures that were found."]}, "run_times": {"this_property": ["Our DFT code, r²SCAN single point, 3 runs: from 15 s (78 atoms, 1 k-point) to 32 s (79 atoms, 1 k-point, charged cell) on 4 vCPUs, summing to 70 s.", "Our DFT code, HSE06 single point with band energies (26 atoms, 30 k-points, bands at 3 k-points): 4.0 min on 16 vCPUs (AMD EPYC).", "Our DFT code, r²SCAN single point with band energies (26 atoms, 50 k-points, bands at 4 k-points): 26 s on 16 vCPUs (Intel Xeon).", "Our DFT code, r²SCAN DFPT Γ-point phonons, permittivity and Born charges with their ground state (26 atoms, 32 k-points, further k-points of its own for the field's response): 2.4 min on 16 vCPUs (AMD EPYC).", "Our DFT code, r²SCAN DFPT Γ-point phonons with their ground state (26 atoms, 147 k-points): 4.1 min on 16 vCPUs (AMD EPYC).", "pydefect, finite-size charge corrections, 10 runs: 3 to 11 s each on 4 vCPUs (AMD EPYC), summing to 44 s.", "Its runs, timed or not, include those on the perfect crystal, and any on an element, but not those behind its hull of competing phases."]}}